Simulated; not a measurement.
{"formula": "Cd2GeSiP4", "space_group": "I-4", "property": "Seebeck coefficient against doping and temperature", "of": {"carriers": "holes"}, "method": {"name": "Boltzmann equation at a constant relaxation time, on HSE06's bands with spin–orbit coupling, as our own script fitted them to its levels and r²SCAN's", "program": "The DFT code and BoltzTraP2 26.3.1"}, "notes": ["BoltzTraP2 interpolated the bands from 409 k-points that symmetry leaves distinct, and misses further points near the edges by about 1 meV.", "Each mass is that of one parabolic band with as many holes and the same conductivity or Seebeck coefficient.", "The values without an axis are for grains of all orientations side by side.", "While one sign of carrier conducts, the coefficient depends on how the relaxation time changes with energy, and not on its length. The second set of values has scattering in proportion to the density of states, which in doped crystals missed measurements by more, nearly always falling short, and sometimes had the wrong sign.", "Doping only moves the Fermi level in the static crystal's bands, which is crude at 10²¹ per cm³. Phonon drag and polarons are left out, and whether the crystal can be so doped or so heated isn't calculated.", "The remaining notes are on the crystal's structure and ground state.", "The gap in r²SCAN is typically 20 to 30% too narrow, by our tests."], "caution": "Some of these results are doubtful; see the notes after them.", "structure": {"cell": {"a": 5.728, "c": 10.65}, "sites": [["Cd", "2a", 0, 0, 0], ["Cd", "2c", 0, 0.5, 0.25], ["Ge", "2b", 0, 0, 0.5], ["Si", "2d", 0, 0.5, 0.75], ["P", "8g", 0.2101, 0.2561, 0.628]], "relaxed_in": "r²SCAN", "starting_structure": "a calculated one from the Open Quantum Materials Database"}, "values": {"net_doping_per_cm3": [1e+18, 1e+19, 1e+20, 1e+21], "seebeck_coefficient_microvolt_per_K": {"300 K": [421, 247, 140, 63], "600 K": [609, 415, 243, 113], "900 K": [699, 502, 312, 149]}, "seebeck_coefficient_with_scattering_by_density_of_states_microvolt_per_K": {"300 K": [300, 124, 39, 2], "600 K": [447, 255, 102, 23], "900 K": [545, 349, 170, 50]}, "seebeck_coefficient_by_axis_microvolt_per_K": {"a": {"300 K": [448, 269, 144, 64], "600 K": [620, 424, 247, 114], "900 K": [704, 507, 315, 150]}, "c": {"300 K": [392, 219, 132, 62], "600 K": [591, 398, 236, 110], "900 K": [691, 494, 306, 146]}}, "conductivity_over_relaxation_time_1e18_per_ohm_m_s": {"300 K": [0.064, 0.6, 5.1, 41], "600 K": [0.049, 0.49, 4.6, 37], "900 K": [0.04, 0.4, 3.9, 32]}, "conductivity_over_relaxation_time_by_axis_1e18_per_ohm_m_s": {"a": {"300 K": [0.051, 0.5, 4.9, 40], "600 K": [0.046, 0.46, 4.4, 36], "900 K": [0.039, 0.38, 3.8, 31]}, "c": {"300 K": [0.089, 0.78, 5.4, 43], "600 K": [0.056, 0.55, 4.9, 38], "900 K": [0.043, 0.43, 4.1, 33]}}, "fermi_level_below_the_valence_band_top_eV": {"300 K": [-0.05, 0.02, 0.11, 0.27], "600 K": [-0.19, -0.07, 0.06, 0.25], "900 K": [-0.38, -0.2, -0.01, 0.21]}, "conductivity_mass_in_electron_masses": {"300 K": [0.44, 0.47, 0.55, 0.69], "600 K": [0.57, 0.58, 0.61, 0.76], "900 K": [0.7, 0.71, 0.73, 0.88]}, "seebeck_mass_in_electron_masses": {"300 K": [0.57, 0.66, 1.2, 2.2], "600 K": [1.2, 1.3, 1.5, 2.1], "900 K": [1.6, 1.7, 1.7, 2.0]}, "highest_power_factor_over_relaxation_time_1e10_W_per_m_K2_s": {"300 K": 16, "600 K": 47, "900 K": 71}, "doping_at_that_power_factor_per_cm3": {"300 K": 1e+21, "600 K": 9e+20, "900 K": 9e+20}, "seebeck_coefficient_at_that_power_factor_microvolt_per_K": {"300 K": 63, "600 K": 119, "900 K": 154}, "with_a_coefficient_of_at_least_100_microvolt_per_K": {"highest_power_factor_over_relaxation_time_1e10_W_per_m_K2_s": {"300 K": 13}, "doping_at_that_power_factor_per_cm3": {"300 K": 3e+20}, "seebeck_coefficient_at_that_power_factor_microvolt_per_K": {"300 K": 101}}, "gap_of_these_bands_eV": 2.07}, "ground_state": {"method": "r²SCAN", "program": "dft", "energy_above_hull_meV_per_atom": 0, "magnetic_order": "none"}, "notes_on_the_results": {"notes": ["The bands are r²SCAN's, corrected by a fit to HSE06's own levels at 51 k-points. Near the edges the fit misses a point that is left out of it by about 2 meV, on average.", "The bands have a gap of 2.07 eV, against a gap of 1.61 eV in r²SCAN with spin–orbit coupling.", "Within 0.3 eV of their top, the valence bands have maxima at Γ (one valley), at Γ (one valley, 0.21 eV lower), at Γ (one valley, 0.27 eV lower) and at a point near k = (0.01, 0.6, 0) (4 valleys, with one spin, 0.29 eV lower). Here k is in the reciprocal axes of the conventional cell. Valleys with a barrier of under 15 meV between them count as one. Where the coupling parts the spins, a valley that is named for a point may lie beside it.", "The highest power factor is sought among the dopings of 10¹⁷ to 10²¹ per cm³ that give the coefficient the carriers' own sign, and leave the Fermi level within 0.5 eV of the gap. At 300 K it is still rising at one of those limits. At 300 K its coefficient is under 100 μV/K in size, so the carriers' own conduction of heat would leave a poor thermoelectric."], "on_the_method": {"known_error": "In our only tests with gaps over 1 eV in r²SCAN, on three oxides and TiCoSb, whose gaps reach 2.2 eV, it fell short of all 14 measured coefficients, typically by a third."}}, "run_times": {"this_property": ["r²SCAN+SOC single point with band energies, 6 runs (8 atoms, 4×4×4 k-mesh): from 12 s (bands at 16 k-points) to 47 s (bands at 167 k-points) on 16 vCPUs (AMD EPYC), summing to 2.4 min.", "r²SCAN+SOC single point with band energies, 2 runs (8 atoms, 4×4×4 k-mesh): 20 s (bands at 4 k-points) and 23 s (bands at 6 k-points) on 4 vCPUs (AMD EPYC).", "Gaussian-process model of a hybrid's correction to the bands, 3 runs: 2 s each on 4 vCPUs (AMD EPYC), summing to 6 s.", "HSE06+SOC single point with band energies, 2 runs (8 atoms, 3×3×3 k-mesh, light settings): 2.3 min (bands at 20 k-points) and 2.9 min (bands at 25 k-points) on 16 vCPUs (AMD EPYC).", "BoltzTraP2, band interpolation and Boltzmann transport (8 atoms, 16 bands, 409 irreducible k-points): 18 s on 4 vCPUs (AMD EPYC).", "BoltzTraP2, band interpolation and search for valleys (8 atoms, 16 bands, 409 irreducible k-points): 15 s on 4 vCPUs (AMD EPYC).", "Together these used 2.1 vCPU-hours."]}}